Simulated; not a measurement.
{"series": "Capture at the (+2/+1) level of O_i in crystalline InGaZnO₄, with Ga and Zn ordered in rows, alone and with a neighbouring defect", "what_changes": "the neighbour", "about": "These values are gathered from the members' own records, and the series may have further members that aren't given here. A pair of members is compared in the methods that have both. The methods disagree on it if two put it in opposite orders, each by more than any stated margin, and it's otherwise too close to tell if one is within that margin. Signs are counted likewise. A percentage is null where the mean size is within the margin. Agreement between methods doesn't show that they're right.", "quantities": [{"quantity": "the level above the valence band, in eV", "methods_and_checks": ["DFT, in supercells of 120 to 224 sites, with the screened hybrid HSE06, r²SCAN with 1/ε∞ of exact exchange (DD-r²SCAN), the middle-range hybrid HISS and plain r²SCAN. Each has its own band edges and its own curves, along the line between the two charges' minima. A small v is a vacancy. HSE06's levels passed their lab check, missing 55 measured ones, mostly in Si, Ge and GaN, by 0.13 eV on average (10% of the gap), while HISS's and r²SCAN's failed it. HSE06's differences within a host missed by 0.14 eV, nearly their own mean size, its only three in oxides were about 0.4 eV too shallow, and no gate oxide or silicon nitride was checked."], "members": [{"member": "O_i", "note": "Its own record has further notes. Its +2 is a form that was reached from a neighbouring charge, 0.25 eV (8% of the gap) under its start, and other members may have such a form uncounted. It's outside the gap in r²SCAN.", "HSE06": 0.45, "DD-r²SCAN": 0.86, "HISS": 0.95, "r²SCAN": -0.59}, {"member": "H_i–O_i", "note": "Its own record has further notes. It's outside the gap in r²SCAN.", "HSE06": 0.51, "HISS": 0.99}, {"member": "Mg_Zn–O_i", "note": "Its own record has further notes. It's outside the gap in r²SCAN.", "HSE06": 0.24, "DD-r²SCAN": 0.63, "r²SCAN": -0.83}, {"member": "Al_Ga–O_i", "note": "Its own record has further notes. It's outside the gap in r²SCAN.", "HSE06": 0.44, "DD-r²SCAN": 0.85, "HISS": 0.94}, {"member": "Si_Ga–O_i", "note": "Its own record has further notes.", "HSE06": 0.37, "DD-r²SCAN": 0.9, "HISS": 0.83}, {"member": "Hf_In–O_i", "note": "It lies on site 1 of In's 2 kinds (6 O at a mean 2.19 Å in the crystal). It's outside the gap in r²SCAN.", "HSE06": 0.53, "DD-r²SCAN": 1.06, "HISS": 0.99, "r²SCAN": -0.36}]}, {"quantity": "the mean of the two charges' relaxation energies, in eV", "methods_and_checks": ["DFT, in supercells of 120 to 224 sites, with the screened hybrid HSE06, r²SCAN with 1/ε∞ of exact exchange (DD-r²SCAN), the middle-range hybrid HISS and plain r²SCAN. Each has its own band edges and its own curves, along the line between the two charges' minima. A small v is a vacancy. These missed their lab check: 20 in HSE06, mostly in GaN, were too large by 0.17 eV on average (53% of their mean), as an offset and not a factor, though changes within a host were good to 28%."], "members": [{"member": "O_i", "note": "Its own record has further notes. Its +2 is a form that was reached from a neighbouring charge, 0.25 eV (8% of the gap) under its start, and other members may have such a form uncounted. HSE06's, DD-r²SCAN's, HISS's and r²SCAN's rest on an extended curve. In HSE06, DD-r²SCAN and HISS the relaxation energy of O_i(+2) is from a calculated point that the curves leave out, where the carrier has partly spread.", "DD-r²SCAN": 3.38}, {"member": "H_i–O_i", "note": "Its own record has further notes. HSE06's, DD-r²SCAN's and r²SCAN's rest on an extended curve.", "HSE06": 1.4, "DD-r²SCAN": 1.51, "HISS": 1.63}, {"member": "Mg_Zn–O_i", "note": "Its own record has further notes. HSE06's, DD-r²SCAN's, HISS's and r²SCAN's rest on an extended curve. In HSE06 the relaxation energy of Mg_Zn–O_i(+2) is from a calculated point that the curves leave out, where the carrier has partly spread.", "HSE06": 3.0, "DD-r²SCAN": 3.31, "HISS": 3.73}, {"member": "Al_Ga–O_i", "note": "Its own record has further notes. HSE06's, DD-r²SCAN's, HISS's and r²SCAN's rest on an extended curve. In HISS the relaxation energy of Al_Ga–O_i(+2) is from a calculated point that the curves leave out, where the carrier has partly spread.", "HSE06": 3.31, "DD-r²SCAN": 3.68}, {"member": "Si_Ga–O_i", "note": "Its own record has further notes. HSE06's, DD-r²SCAN's and HISS's rest on an extended curve.", "HSE06": 1.36, "DD-r²SCAN": 1.5, "HISS": 1.62}, {"member": "Hf_In–O_i", "note": "It lies on site 1 of In's 2 kinds (6 O at a mean 2.19 Å in the crystal). HSE06's and r²SCAN's rest on an extended curve.", "HSE06": 1.38, "DD-r²SCAN": 1.47, "HISS": 1.59}]}, {"quantity": "the classical barrier to capturing an electron, in eV, where the level is in the gap and the curves give one under 2.5", "methods_and_checks": ["DFT, in supercells of 120 to 224 sites, with the screened hybrid HSE06, r²SCAN with 1/ε∞ of exact exchange (DD-r²SCAN), the middle-range hybrid HISS and plain r²SCAN. Each has its own band edges and its own curves, along the line between the two charges' minima. A small v is a vacancy. These missed their lab check: half of 16 in HSE06 were 0.12 to 2.3 eV where the measured activation energy is under 0.09, so a high one doesn't show that the real capture is slow."], "members": [{"member": "O_i", "note": "Its own record has further notes. Its +2 is a form that was reached from a neighbouring charge, 0.25 eV (8% of the gap) under its start, and other members may have such a form uncounted. HSE06's is 0.2 to 0.3, by where the extension begins."}, {"member": "H_i–O_i", "note": "Its own record has further notes."}, {"member": "Mg_Zn–O_i", "note": "Its own record has further notes. DD-r²SCAN's rests on an extended curve."}, {"member": "Al_Ga–O_i", "note": "Its own record has further notes. HSE06's is 0.2 to 0.4, by where the extension begins."}, {"member": "Si_Ga–O_i", "note": "Its own record has further notes."}, {"member": "Hf_In–O_i", "note": "It lies on site 1 of In's 2 kinds (6 O at a mean 2.19 Å in the crystal)."}]}, {"quantity": "the classical barrier to capturing a hole, in eV, where the level is in the gap and the curves give one under 2.5", "methods_and_checks": ["DFT, in supercells of 120 to 224 sites, with the screened hybrid HSE06, r²SCAN with 1/ε∞ of exact exchange (DD-r²SCAN), the middle-range hybrid HISS and plain r²SCAN. Each has its own band edges and its own curves, along the line between the two charges' minima. A small v is a vacancy. These missed their lab check: half of 16 in HSE06 were 0.12 to 2.3 eV where the measured activation energy is under 0.09, so a high one doesn't show that the real capture is slow."], "members": [{"member": "O_i", "note": "Its own record has further notes. Its +2 is a form that was reached from a neighbouring charge, 0.25 eV (8% of the gap) under its start, and other members may have such a form uncounted."}, {"member": "H_i–O_i", "note": "Its own record has further notes. DD-r²SCAN's rests on an extended curve.", "DD-r²SCAN": 0.05}, {"member": "Mg_Zn–O_i", "note": "Its own record has further notes."}, {"member": "Al_Ga–O_i", "note": "Its own record has further notes."}, {"member": "Si_Ga–O_i", "note": "Its own record has further notes. DD-r²SCAN's and HISS's rest on an extended curve.", "DD-r²SCAN": 0.04, "HISS": 0.08}, {"member": "Hf_In–O_i", "note": "It lies on site 1 of In's 2 kinds (6 O at a mean 2.19 Å in the crystal).", "DD-r²SCAN": 0.02, "HISS": 0.05}]}]}